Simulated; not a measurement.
{"formula": "SrCa2Zn6", "space_group": "P6/mmm", "property": "orbital make-up of the electronic states", "method": {"name": "r²SCAN, with Löwdin's projections of the states", "program": "our DFT code", "known_error": "In our tests on 61 crystals, our DFT code and VASP agreed within 0.05 eV on a centre and 1 point on a share nine times in ten, but another choice of orbitals often changes a share by 10 to 60% of itself, and typically moves a centre by 0.1 eV, or by 0.3 for an early metal's d and 0.7 for a metal's p."}, "notes": ["Our DFT code projects the states on free atoms' orbitals, made orthogonal by Löwdin's method, and our own script averages over energy, so counts and shares are approximate.", "A shell's centre is the mean energy of the middle 80% of its filled states, over all its element's atoms, and its marks are the means around their 10% and 90% points. Its count includes its share of the bonds, so a formally empty shell has one too.", "In our tests against measurement (in arXiv:1505.05245 and arXiv:2007.11150), r²SCAN put the d states of Zn and Cd 1.6 to 3.2 eV too high.", "Energies are from the Fermi level, and states are counted down to −17 eV. A shell may have gaps between its marks, so its centre is a mean and needn't be a level. Weight in a distant band can pull a mark far out, and the centre too.", "Densities of states are of both spins, and are converged to about 5%, except beside narrow peaks and in dips. Those at the Fermi level are averaged over about 0.1 eV, so beside a steep edge they take in its tail.", "The empty d shells of Sr and Ca are projected on for the shares, and not for the counts.", "The d shells of Sr and Ca are wide enough to take in part of the neighbours' states, so their weight at the Fermi level can be too high."], "caution": "Some of these results are doubtful; see the notes after them.", "structure": {"cell": {"a": 7.735, "c": 3.934}, "sites": [["Sr", "1a", 0, 0, 0], ["Ca", "2c", "1/3", "2/3", 0], ["Zn", "6k", 0.3373, 0, 0.5]], "relaxed_in": "r²SCAN", "starting_structure": "a calculated one from the Alexandria database"}, "values": {"filled_shells": {"Zn 3d": {"electrons_per_atom": 10.0, "centre_eV": -7.33, "lower_mark_eV": -7.7, "upper_mark_eV": -7.0}}, "states_at_the_fermi_level_per_eV_per_atom": 0.6, "mean_states_per_eV_per_atom_in_ranges_from_the_fermi_level": {"−1.5 to 0 eV": 0.47, "−0.3 to 0 eV": 0.62, "0 to 0.3 eV": 0.6, "0 to 1.5 eV": 0.51}, "shares_at_the_fermi_level_percent": {"Ca 3d": 25, "Sr 4d": 17, "Zn 3d": 1, "the rest": 57}, "states_at_the_fermi_level_per_eV_per_atom_of_its_element": {"Sr 4d": 0.93, "Ca 3d": 0.69, "Zn 3d": 0.006}}, "ground_state": {"method": "r²SCAN", "program": "our DFT code", "energy_above_hull_meV_per_atom": 29, "magnetic_order": "none"}, "notes_on_the_results": {"notes": ["Within 1.5 eV of the Fermi level the density of states, per eV and atom and averaged over about 0.1 eV, is highest (0.64) at −0.10 eV. Within 1.5 eV of the Fermi level it is lowest (0.31) at −1.30 eV.", "The rest of the states lies in shells that aren't named, such as most elements' outer s, or in no orbital, as between the atoms. At the Fermi level it is so large that the named shells are a poor description. Most metals' empty p shells aren't projected on, so their neighbours' counts and shares take in part of that weight."]}, "run_times": {"this_property": ["Our DFT code, r²SCAN single point with density of states, 2 runs (9 atoms, 324 k-points, 1,700-point k-mesh for the density of states): 10 to 12 s each on 16 vCPUs (AMD EPYC).", "Of these, the runs added for the analysis of the shells (methods run: r²SCAN) used 2.7 vCPU-minutes.", "Of these, the runs added for the analysis of the Fermi level (methods run: r²SCAN) used 3.2 vCPU-minutes.", "A calculation may also rest on runs that weren't added for it."]}}